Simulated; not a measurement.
{"formula": "CuAlTe2", "space_group": "I-42d", "property": "the gap and the moments in a hybrid functional", "method": {"name": "a hybrid functional, starting from the crystal as relaxed in r²SCAN+rVV10", "program": "dft", "settings": {"hybrid": "r2SCAN0"}, "run_in": "r²SCAN0", "as_run": ["The DFT code calculated the crystal as relaxed in r²SCAN+rVV10, with no atom moved, in r²SCAN0, which has 25% exact exchange at every range, with the rest of exchange and correlation from r²SCAN."], "in_general": "Bands and any moments are made self-consistent in the hybrid from the ground state's magnetic order, with atoms held and without spin–orbit coupling. The less a crystal screens, the more exact exchange it needs. In our tests against 125 nonmagnetic solids' measured gaps, HSE06 was mostly nearer where PBE0 gave under 5 eV, which averaged 0.5 too wide. PBE0 was nearer above. Beyond 6.5 eV both fell short. The DFT code gives the levels and the moments, and our own scripts find the band edges among them.", "caveats": ["Spin–orbit coupling, which is left out, may narrow this gap. In our tests on 257 tellurides, pooled over methods from PBE and r²SCAN to hybrids and G₀W₀, it took 0.2 eV off the gap in the median, and up to 0.6."]}, "notes": ["The DFT code calculated the crystal as relaxed in r²SCAN+rVV10, with no atom moved, in r²SCAN0, which has 25% exact exchange at every range, with the rest of exchange and correlation from r²SCAN."], "structure": {"cell": {"a": 6.014, "c": 11.955}, "sites": [["Cu", "4a", 0, 0, 0], ["Al", "4b", 0, 0, 0.5], ["Te", "8d", 0.2408, 0.25, 0.125]], "relaxed_in": "r²SCAN+rVV10", "starting_structure": "a calculated one from the Materials Project"}, "values": {"band_gap_by_r²SCAN0_in_eV": 3.12}, "notes_on_the_results": {"notes": ["Band gap (r²SCAN0): 3.12 eV, indirect, from Γ to a point near k = (0.06, 0, 1). The least direct gap is 3.14 eV, at Γ. Spin–orbit coupling, which is left out, may narrow this gap. In our tests on 257 tellurides, pooled over methods from PBE and r²SCAN to hybrids and G₀W₀, it took 0.2 eV off the gap in the median, and up to 0.6. r²SCAN+rVV10's own gap is 1.70 eV, and direct. Here k is in the reciprocal axes of the conventional cell."]}, "run_times": {"this_calculation": ["r²SCAN0 single point with band energies (8 atoms, 75 k-points, bands at 4 k-points): 37 s on 16 vCPUs (AMD EPYC)."]}}